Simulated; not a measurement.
{"formula": "SrZn2O3", "space_group": "Immm", "property": "orbital make-up of the electronic states", "method": {"name": "r²SCAN, with Löwdin's projections of the states", "program": "our DFT code", "known_error": "In our tests on 61 crystals, our DFT code and VASP agreed within 0.05 eV on a centre and 1 point on a share nine times in ten, but another choice of orbitals often changes a share by 10 to 60% of itself, and typically moves a centre by 0.1 eV, or by 0.3 for an early metal's d and 0.7 for a metal's p."}, "notes": ["Our DFT code projects the states on free atoms' orbitals, made orthogonal by Löwdin's method, and our own script averages over energy, so counts and shares are approximate.", "A shell's centre is the mean energy of the middle 80% of its filled states, over all its element's atoms, and its marks are the means around their 10% and 90% points. Its count includes its share of the bonds, so a formally empty shell has one too.", "What a shell has below the lowest energy that is counted, as in the 2s bands of N, O and F, is left out, so its count can be short.", "In our tests against measurement (in arXiv:1505.05245 and arXiv:2007.11150), r²SCAN put the d states of Zn and Cd 1.6 to 3.2 eV too high.", "Energies are from the valence-band top, and states are counted down to −12 eV, or −17 for Zn 3d. A shell may have gaps between its marks, so its centre is a mean and needn't be a level. Weight in a distant band can pull a mark far out, and the centre too.", "The shares of the highest filled and the lowest empty state are means over any states that are degenerate with them. Those within 0.3 eV can differ, since a flatter band nearby can outweigh that state.", "The empty d shell of Sr is projected on for the shares, and not for the counts.", "The d shell of Sr is wide enough to take in part of the neighbours' states, so its weight in the filled states can be too high.", "The remaining notes are on the crystal's structure and ground state.", "The gap of an oxide of Zn, Cd, In or tetravalent Sn in r²SCAN is often half the real one."], "caution": "Some of these results are doubtful; see the notes after them.", "values": {"filled_shells": {"Zn 3d": {"electrons_per_atom": 9.9, "centre_eV": -5.18, "lower_mark_eV": -6.1, "upper_mark_eV": -3.0}, "O 2p": {"electrons_per_atom": 5.4, "centre_eV": -2.82, "lower_mark_eV": -6.0, "upper_mark_eV": -0.9}}, "shares_within_0.3_eV_of_the_valence_band_top_percent": {"O 2p": 78, "Zn 3d": 20, "the rest": 2}, "shares_within_0.3_eV_of_the_conduction_band_bottom_percent": {"O 2p": 11, "Sr 4d": 6, "the rest": 83}, "shares_of_the_highest_filled_state_percent": {"O 2p": 78, "Zn 3d": 20, "the rest": 1}, "shares_of_the_lowest_empty_state_percent": {"O 2p": 7, "Sr 4d": 5, "the rest": 88}}, "structure": {"cell": {"a": 3.322, "b": 4.261, "c": 10.433}, "sites": [["Sr", "2a", 0, 0, 0], ["Zn", "4i", 0, 0, 0.3119], ["O", "2c", 0.5, 0.5, 0], ["O", "4j", 0.5, 0, 0.1986]], "relaxed_in": "r²SCAN", "starting_structure": "a calculated one from the Open Quantum Materials Database"}, "ground_state": {"method": "r²SCAN", "program": "our DFT code", "energy_above_hull_meV_per_atom": 33, "magnetic_order": "none"}, "notes_on_the_results": {"notes": ["The rest of the states lies in shells that aren't named, such as most elements' outer s, or in no orbital, as between the atoms. At the conduction-band bottom it is so large that the named shells are a poor description. Most metals' empty p shells aren't projected on, so their neighbours' counts and shares take in part of that weight.", "The remaining notes are on the crystal's structure and ground state.", "The crystal's relaxation began in space group Pmmn with 12 atoms in the primitive cell, and ended within 0.03 Å of the higher symmetry of space group Immm."]}, "run_times": {"this_property": ["Our DFT code, r²SCAN single point with density of states, 2 runs (6 atoms, 8×8×8 k-mesh, 18×18×18 k-mesh for the density of states): 11 to 12 s each on 16 vCPUs (AMD EPYC).", "Of these, the runs added for the analysis of the shells (methods run: r²SCAN) used 2.9 vCPU-minutes.", "Of these, the runs added for the analysis of the band edges (methods run: r²SCAN) used 3.2 vCPU-minutes.", "A calculation may also rest on runs that weren't added for it."]}}